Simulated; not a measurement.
{"formula": "CuAgZnGa", "space_group": "P4mm", "property": "relaxed structure and formation energy", "method": {"name": "r²SCAN", "program": "dft", "known_error": "On alloys and other crystals with few anions or none in our tests, it missed measured formation enthalpies by 0.05 eV per atom and volumes by 1.5% on average. Its competing phases and elements may have used any of our builds. Put on one zero, their energies agreed within 0.13 meV per atom in nine of ten, but about one magnetic run in fifty ended in another state."}, "notes": ["A learned potential took the relaxation's first steps, and DFT finished it. No distortion of lower symmetry was looked for, except any that an order of spins or orbitals brings, so the crystal may be unstable against one.", "The hull is built from a list of measured and predicted phases of these elements, in the same method. Most of those were relaxed by a learned potential and then loosely by DFT, which in a few left the potential's cell as it was.", "In our tests the cohesive energies of 22 transition metals missed by 0.4 eV per atom on average, and a compound carries its elements' errors in proportion.", "The states at the Fermi level are averaged over about 0.1 eV.", "The formation energy is relative to fcc Cu, fcc Ag, hcp Zn and α-Ga.", "Our list of phases has no other structure of this formula, so none was compared."], "values": {"formation_energy_eV_per_atom": -0.009, "energy_above_hull_meV_per_atom": 80, "cohesive_energy_eV_per_atom": 2.78, "band_gap_eV": 0.0, "states_at_fermi_level_per_eV_per_atom": 0.24, "unenhanced_sommerfeld_coefficient_mJ_per_K2_per_mol_of_atoms": 0.56, "density_g_per_cm3": 8.76, "volume_Å3_per_atom": 14.53, "magnetic_order": "none", "dimensions_of_bonding": 3, "is_polar": true, "nearest_neighbours_Å": {"Cu–Ga": 2.57, "Cu–Zn": 2.57, "Ag–Ag": 2.81}, "neighbours": {"Cu": "4 Zn at 2.57 Å, 4 Ga at 2.57 Å and 4 Cu at 2.81 Å [cuboctahedron]", "Ag": "4 Ag at 2.81 Å, 4 Zn at 2.81 Å and 4 Ga at 2.91 Å [cuboctahedron]", "Zn": "4 Cu at 2.57 Å, 4 Zn at 2.81 Å and 4 Ag at 2.81 Å [cuboctahedron]", "Ga": "4 Cu at 2.57 Å, 4 Ga at 2.81 Å and 4 Ag at 2.91 Å"}, "shortest_distances_of_other_pairs_Å": {"Zn–Ga": 3.26, "Cu–Ag": 3.61}, "lowest_mixture_of_other_formulas": [{"formula": "Cu2ZnGa2", "space_group": "P-3m1", "share_of_atoms": 0.476, "formation_energy_eV_per_atom": -0.12, "structure_is_by_analogy": true}, {"formula": "Ag4ZnGa", "space_group": "Pnma", "share_of_atoms": 0.357, "formation_energy_eV_per_atom": -0.036, "structure_is_from": "Alexandria"}, {"formula": "Cu5Zn8", "space_group": "I-43m", "share_of_atoms": 0.155, "formation_energy_eV_per_atom": -0.126, "structure_is_from": "the Materials Project"}, {"formula": "Ag", "share_of_atoms": 0.012}], "energy_above_that_mixture_meV_per_atom": 80}, "structure": {"cell": {"a": 2.808, "c": 7.37}, "sites": [["Cu", "1a", 0, 0, 0], ["Ag", "1a", 0, 0, 0.49], ["Zn", "1b", 0.5, 0.5, 0.2205], ["Ga", "1b", 0.5, 0.5, 0.7778]], "relaxed_in": "r²SCAN", "before_relaxation": {"source": "a calculated one from the Alexandria database", "space_group": "P4mm", "cell": {"a": 2.912, "c": 7.208}, "sites": [["Cu", "1a", 0, 0, 0], ["Ag", "1a", 0, 0, 0.4891], ["Zn", "1b", 0.5, 0.5, 0.2203], ["Ga", "1b", 0.5, 0.5, 0.7766]]}}, "notes_on_the_results": {"notes": ["No lower state came from starting with parallel spins."]}, "run_times": {"relaxation_and_ground_state": ["The learned potential PET-MAD, first guess at the structure, which DFT may not use (4 atoms): 14 s on 4 vCPUs (AMD EPYC).", "r²SCAN single point, 4 runs (4 atoms): from 4 s (576 k-points, light settings) to 17 s (576 k-points, spin-polarised, light settings) on 4 vCPUs, summing to 42 s.", "r²SCAN relaxation (4 atoms, 648 k-points, 7 steps): 10 s on 4 vCPUs (AMD EPYC).", "r²SCAN relaxation (4 atoms, 3,468 k-points, 10 steps): 21 s on 16 vCPUs (AMD EPYC).", "r²SCAN single point with band energies (4 atoms, 768 k-points, bands at 333 k-points): 13 s on 4 vCPUs (AMD EPYC).", "Together these used 11 vCPU-minutes."]}}